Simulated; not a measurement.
{"formula": "V2Rh9Pt", "space_group": "P4/mmm", "property": "orbital make-up of the electronic states", "method": {"name": "r²SCAN, with Löwdin's projections of the states", "program": "our DFT code", "known_error": "In our tests on 61 crystals, our DFT code and VASP agreed within 0.05 eV on a centre and 1 point on a share nine times in ten, but another choice of orbitals often changes a share by 10 to 60% of itself, and typically moves a centre by 0.1 eV, or by 0.3 for an early metal's d and 0.7 for a metal's p."}, "notes": ["Our DFT code projects the states on free atoms' orbitals, made orthogonal by Löwdin's method, and our own script averages over energy, so counts and shares are approximate.", "A shell's centre is the mean energy of the middle 80% of its filled states, over all its element's atoms, and its marks are the means around their 10% and 90% points. Its count includes its share of the bonds, so a formally empty shell has one too.", "Energies are from the Fermi level, and states are counted down to −12 eV, or −17 for V 3d. A shell may have gaps between its marks, so its centre is a mean and needn't be a level. Weight in a distant band can pull a mark far out, and the centre too.", "Densities of states are of both spins, and are converged to about 5%, except beside narrow peaks and in dips. Those at the Fermi level are averaged over about 0.1 eV, so beside a steep edge they take in its tail.", "The rest of the states lies in shells that aren't named, such as most elements' outer s, or in no orbital, as between the atoms. Most metals' empty p shells aren't projected on, so their neighbours' counts and shares take in part of that weight.", "These states are calculated without spin–orbit coupling, which would split Pt 5d."], "values": {"filled_shells": {"V 3d": {"electrons_per_atom": 3.7, "centre_eV": -2.36, "lower_mark_eV": -5.1, "upper_mark_eV": -0.5}, "Rh 4d": {"electrons_per_atom": 8.2, "centre_eV": -3.08, "lower_mark_eV": -5.4, "upper_mark_eV": -0.8}, "Pt 5d": {"electrons_per_atom": 8.9, "centre_eV": -3.6, "lower_mark_eV": -5.7, "upper_mark_eV": -0.7}}, "states_at_the_fermi_level_per_eV_per_atom": 0.84, "mean_states_per_eV_per_atom_in_ranges_from_the_fermi_level": {"−1.5 to 0 eV": 1.22, "−0.3 to 0 eV": 0.98, "0 to 0.3 eV": 0.81, "0 to 1.5 eV": 1.15}, "shares_at_the_fermi_level_percent": {"Rh 4d": 68, "V 3d": 15, "Pt 5d": 9, "the rest": 8}, "states_at_the_fermi_level_per_eV_per_atom_of_its_element": {"V 3d": 0.76, "Rh 4d": 0.76, "Pt 5d": 0.95}}, "structure": {"cell": {"a": 3.795, "c": 11.395}, "sites": [["V", "2g", 0, 0, 0.3321], ["Rh", "1c", 0.5, 0.5, 0], ["Rh", "2e", 0, 0.5, 0.5], ["Rh", "2h", 0.5, 0.5, 0.3365], ["Rh", "4i", 0, 0.5, 0.1747], ["Pt", "1a", 0, 0, 0]], "relaxed_in": "r²SCAN", "starting_structure": "a calculated one from the Alexandria database"}, "ground_state": {"method": "r²SCAN", "program": "our DFT code", "energy_above_hull_meV_per_atom": 17, "magnetic_order": "none"}, "notes_on_the_results": {"notes": ["Within 1.5 eV of the Fermi level the density of states, per eV and atom and averaged over about 0.1 eV, is highest (1.62) at +1.10 eV. Within 1.5 eV of the Fermi level it is lowest (0.79) at +0.35 eV."]}, "run_times": {"this_property": ["Our DFT code, r²SCAN single point with density of states (12 atoms, 243 k-points, 1,734-point k-mesh for the density of states): 39 s on 16 vCPUs (Intel Xeon)."]}}